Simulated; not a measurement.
{"formula": "SrFe2As2", "space_group": "I4/mmm", "property": "effective masses", "method": {"name": "HSE06 without spin–orbit coupling or phonons, as the bare bands' conductivity masses, averaged over each edge's carriers at 300 K", "program": "dft"}, "notes": ["Holes at 300 K, from the DFT code's levels in HSE06, without spin–orbit coupling, which isn't set up here for magnets. The sums are on a k-mesh of 9,856 points, which is filled where there are carriers. HSE06's levels were found at 203 distinct points, and give a gap of 0.26 eV.", "HSE06 can open a false gap in a magnetic chalcogenide, pnictide or intermetallic compound of V, Cr, Fe, Co or Ni that is really a metal, or make a real gap far too wide: in one of our tests three times the measured one.", "The remaining notes are on the crystal's structure and ground state.", "In square sheets of Fe in tetrahedra, r²SCAN gives moments that are too large, and often a gap. Real crystals with such sheets are mostly metals, with smaller moments or, as in FeSe and LiFeAs, no magnetic order.", "r²SCAN can give a metal moments that are too large, or that the real one lacks, and can choose the wrong order."], "caution": "Some of these results are doubtful; see the notes after them.", "values": {"electron_mass_mₑ": 0.26, "electron_mass_in_the_lightest_direction_mₑ": 0.21, "electron_mass_in_the_heaviest_direction_mₑ": 0.29, "electron_density_of_states_mass_mₑ": 0.27, "effective_density_of_conduction_states_at_300_K_per_cm3": 3.6e+18, "hole_mass_mₑ": 0.63, "hole_mass_in_the_lightest_direction_mₑ": 0.44, "hole_mass_in_the_heaviest_direction_mₑ": 4.3, "hole_density_of_states_mass_mₑ": 1.3, "effective_density_of_valence_states_at_300_K_per_cm3": 3.6e+19}, "structure": {"cell": {"a": 3.972, "c": 12.664}, "sites": [["Sr", "2a", 0, 0, 0], ["Fe", "4d", 0, 0.5, 0.25], ["As", "4e", 0, 0, 0.3611]], "relaxed_in": "r²SCAN", "starting_structure": "a measured one from the Crystallography Open Database"}, "ground_state": {"method": "r²SCAN", "program": "dft", "energy_above_hull_meV_per_atom": 0, "magnetic_order": "antiferromagnetic"}, "notes_on_the_results": {"notes": ["Electrons at 300 K, from the DFT code's levels in HSE06, without spin–orbit coupling, which isn't set up here for magnets. The sums are on a k-mesh of 20,480 points, which is filled where there are carriers. HSE06's levels were found at 86 distinct points, and give a gap of 0.26 eV.", "Over all their valleys, the conductivity mass is 0.29 mₑ in the ab plane and 0.21 along c, with a harmonic mean of 0.26. The density-of-states mass is 0.27 mₑ, and so the complexity factor is 1.1, which is that mass over the conductivity mass's harmonic mean in all three directions, both unrounded, to the power 3/2. Among the calculated states within 0.1 eV of the edge, the next band of its spin lies at least 0.43 eV higher at the same wavevector.", "The magnetic cell is twice as large as the crystal's primitive cell. That folds the bands, so the next band can be the same one, brought from another wavevector.", "In these bands the largest site moment is 3.16 μB, against r²SCAN's 2.86 μB. The masses are averaged over any magnetic domains, with the moments held in their order, which a real crystal may have lost at 300 K.", "Over all their valleys, the conductivity mass is 0.44 mₑ in the ab plane and 4.29 along c, with a harmonic mean of 0.63. The density-of-states mass is 1.27 mₑ, and so the complexity factor is 2.9, which is that mass over the conductivity mass's harmonic mean in all three directions, both unrounded, to the power 3/2. Among the calculated states within 0.1 eV of the edge, the next band of its spin lies at least 0.79 eV lower at the same wavevector.", "The remaining notes are on the crystal's structure and ground state.", "In its magnetic order, a distortion strains the crystal by up to 2.1%, which is averaged out in the structure that is given."], "on_the_method": {"known_error": "We have no test on magnets or on so narrow a gap, and in our tests on 15 crystals without moments and with gaps over 1 eV, HSE06's electron masses were typically 10% from the measured ones, while holes' are less sure."}}, "run_times": {"this_property": ["HSE06 single point with band energies, 50 runs (10 atoms, 90 k-points, spin-polarised): from 4.2 min (bands at 10 k-points) to 10 min (bands at 11 k-points) on 16 vCPUs, summing to 6.3 h.", "HSE06 single point (10 atoms, 90 k-points, spin-polarised): 3.5 min on 16 vCPUs (Intel Xeon).", "Together these used 102 vCPU-hours."]}}